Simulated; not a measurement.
{"formula": "LiSrBO3", "space_group": "P2_1/c", "property": "relaxed structure and ground state", "method": {"name": "r²SCAN+D4", "program": "dft", "in_general": "The crystal is relaxed with density functional theory in a plane-wave PAW code, using r²SCAN+D4, with spin. That is r²SCAN, a meta-GGA functional, with the D4 correction for dispersion forces. DFT starts from a learned potential's guess (PET-MAD or PET-OMat) where that lies near the starting structure, and from the starting structure too where the guess goes far. A few collinear magnetic orders are tried wherever a moment survives, and the relaxation keeps the starting symmetry unless such an order lowers it. All this is at 0 K, for perfectly ordered crystals, without zero-point energy, spin–orbit coupling or a Hubbard U. D4 adds an attraction between pairs of atoms, whose strength goes by their elements, their numbers of neighbours and their estimated charges, and a term for triples. For many elements the pairs' strength can change abruptly with the number of neighbours, which put steps of up to 40 meV per atom in the energies of their measured crystals as we scaled the cells. Such steps turned up with Be, Na, Mg, K, Ca, Cr, Mn, Fe, Co, Ni, Rb, Sr, Tc, Ru, Pd, In, Sn, Cs, Ba, Eu, Re, Os, Tl and Pb, though seldom with some of them. Smaller ones, of up to about 7 meV per atom, also turned up with some of the other elements, most often Mo and W."}, "notes": ["The dispersion term of r²SCAN+D4 can change abruptly with an atom's number of neighbours. As we scaled measured crystals' cells, this put steps of up to 14 meV per atom in the energies of some with Sr. We didn't check this crystal or its elements' references for such a step. One could make its cell and energy wrong."], "values": {"volume_Å3_per_atom": 11.53, "density_g_per_cm3": 3.68, "formation_energy_eV_per_atom": -2.882, "band_gap_eV": 5.25, "least_direct_gap_eV": 5.51, "magnetic_order": "none"}, "structure": {"cell": {"a": 6.394, "b": 6.721, "c": 7.58, "beta": 121.88}, "sites": [["Li", "4e", 0.0929, 0.089, 0.1956], ["Sr", "4e", 0.3332, 0.6262, 0.1382], ["B", "4e", 0.2345, 0.1386, 0.9248], ["O", "4e", 0.0539, 0.1184, 0.7159], ["O", "4e", 0.2598, 0.5097, 0.5603], ["O", "4e", 0.3826, 0.196, 0.492]], "relaxed_in": "r²SCAN+D4", "starting_structure": "a measured one from the Crystallography Open Database", "before_relaxation": {"space_group": "P2_1/c", "cell": {"a": 6.48, "b": 6.68, "c": 7.702, "beta": 123.11}, "sites": [["Li", "4e", 0.0928, 0.0914, 0.193], ["Sr", "4e", 0.3344, 0.6238, 0.1324], ["B", "4e", 0.2384, 0.1326, 0.927], ["O", "4e", 0.0618, 0.1105, 0.7178], ["O", "4e", 0.2596, 0.5103, 0.5633], ["O", "4e", 0.3867, 0.2007, 0.494]]}}, "measured": ["Measured at an unlisted temperature: a = 6.480 Å, b = 6.680 Å, c = 7.702 Å and β = 123.11° (Cheng et al., Chemistry of Materials 13, 1841, 2001; COD 4001744). The relaxed volume is 0.9% smaller. In the measured cell, the relaxed fractional coordinates put every atom within 0.07 Å of its measured place."], "notes_on_the_results": {"notes": ["Relaxed LiSrBO₃: space group P2_1/c, 24 atoms in the primitive cell, 11.53 Å³ per atom, 3.68 g/cm³", "Neighbours: Li has 5 O at 1.95 to 2.14 Å. Sr has 7 O at 2.50 to 2.71 Å. B has 3 O (1 at 1.37, 1 at 1.38 and 1 at 1.39 Å). O1 has 1 B at 1.39 Å, 2 Li at 1.98 and 2.00 Å and 2 Sr at 2.51 and 2.71 Å. O2 has 1 B at 1.38 Å, 2 Li at 1.95 and 2.12 Å and 2 Sr at 2.50 and 2.56 Å. O3 has 1 B at 1.37 Å, 1 Li at 2.14 Å and 3 Sr (2 at 2.53 and 1 at 2.68 Å). The shortest Li–B distance is 2.35 Å, Li–Li 2.81 Å, Sr–B 2.99 Å, Li–Sr 3.19 Å and Sr–Sr 3.86 Å.", "Formation energy: −2.882 eV per atom, from bcc Li (space group Im-3m), fcc Sr (space group Fm-3m, ferromagnetic in r²SCAN+D4, unlike the real metal; the moments lower it by about 8 meV per atom), α-rhombohedral B (space group R-3m) and O₂ molecules.", "Magnetism: no moments survive from a start with parallel spins.", "Band gap (r²SCAN+D4): 5.25 eV, indirect, from the zone-boundary point k = (0.5, 0, 0) to Γ. The least direct gap is 5.51 eV, at a point near k = (0.02, 0, 0.06). Here k is in the reciprocal axes of the conventional cell."]}, "run_times": {"this_calculation": ["The learned potential PET-MAD, first guess at the structure, which DFT may not use (24 atoms): 10 s on 4 vCPUs (Intel Xeon).", "r²SCAN+D4 single point (24 atoms, 36 k-points, spin-polarised): 12 s on 4 vCPUs (AMD EPYC).", "r²SCAN+D4 single point (24 atoms, 150 k-points): 10 s on 16 vCPUs (Intel Xeon).", "r²SCAN+D4 relaxation (24 atoms, 36 k-points, 7 steps): 6 s on 16 vCPUs (AMD EPYC).", "r²SCAN+D4 single point with band energies (24 atoms, 36 k-points, bands at 89 k-points): 26 s on 16 vCPUs (Intel Xeon).", "r²SCAN+D4 single point with band energies, 2 runs (24 atoms, 36 k-points): 7 s (bands at 10 k-points) and 10 s (bands at 11 k-points) on 4 vCPUs (AMD EPYC).", "Together these used 14 vCPU-minutes."]}}